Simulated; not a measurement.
{"formula": "SrAu3Al2", "space_group": "Pnma", "property": "plasma frequency and Fermi velocity", "method": {"name": "r²SCAN", "program": "The DFT code and BoltzTraP2 26.3.1", "known_error": "In our tests on 28 metals, its plasma frequencies missed the measured ones by 13% in the median and were mostly too high, most of all in the magnets Fe and FeSn, at 1.7 and 2.6 times the measured."}, "notes": ["BoltzTraP2 interpolated the bands from 1320 irreducible k-points. The sums over the Fermi surface are at 300 K, without spin–orbit coupling. The plasma frequency is Drude's, unscreened. All electrons are taken to have one mean free path λ, which isn't calculated. Correlations that make electrons heavier are left out."], "values": {"plasma_frequency_eV": 3.34, "rms_fermi_velocity_1e5_m_per_s": 4.76, "resistivity_times_mean_free_path_1e-16_ohm_m2": 22.8, "lowest_plasma_frequency_eV": 3.11, "highest_plasma_frequency_eV": 3.55, "resistivity_times_mean_free_path_along_best_axis_1e-16_ohm_m2": 20.0, "resistivity_times_mean_free_path_along_worst_axis_1e-16_ohm_m2": 26.3}, "structure": {"cell": {"a": 13.21, "b": 5.512, "c": 6.904}, "sites": [["Sr", "4c", 0.0896, 0.25, 0.1538], ["Au", "4c", 0.2838, 0.25, 0.846], ["Au", "4c", 0.3069, 0.25, 0.4417], ["Au", "4c", 0.493, 0.25, 0.9068], ["Al", "8d", 0.1515, 0.4999, 0.6412]], "relaxed_in": "r²SCAN", "starting_structure": "a calculated one from the Materials Project"}, "ground_state": {"method": "r²SCAN", "program": "dft", "energy_above_hull_meV_per_atom": 0, "magnetic_order": "none"}, "notes_on_the_results": {"notes": ["The plasma frequency is 3.55 eV along b, 3.33 along c and 3.11 along a, with a root mean square of 3.34.", "The resistivity times λ is 20.0 × 10⁻¹⁶ Ω m² along b, 23.0 along c and 26.3 along a, with a harmonic mean of 22.8."]}, "run_times": {"this_property": ["r²SCAN single point with band energies, 10 runs (24 atoms, 80 k-points): from 18 s (bands at 40 k-points) to 89 s (bands at 504 k-points) on 16 vCPUs (AMD EPYC), summing to 8.8 min.", "BoltzTraP2, band interpolation and Boltzmann transport, 5 runs (24 atoms): from 2 s (8 bands, 40 irreducible k-points) to 10 s (8 bands, 1,320 irreducible k-points) on 4 vCPUs (AMD EPYC), summing to 21 s.", "Together these used 2.4 vCPU-hours."]}}